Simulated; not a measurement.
{"formula": "TbPtGe2", "space_group": "Immm", "property": "relaxed structure and formation energy", "method": {"name": "r²SCAN", "program": "our DFT code", "known_error": "On compounds of trivalent lanthanides with 4f in the core in our tests, it missed measured volumes by 1.5% and five formation enthalpies by 0.1 eV per atom on average. Its competing phases and elements may have used any of our builds. Put on one zero, their energies agreed within 0.13 meV per atom in nine of ten, but about one magnetic run in fifty ended in another state."}, "notes": ["A learned potential took the relaxation's first steps, and DFT finished it. No distortion of lower symmetry was looked for, except any that an order of spins or orbitals brings, so the crystal may be unstable against one.", "The values with spin–orbit coupling rest on a further run, with no atom moved. All the others leave it out. In our tests on six compounds, our DFT code and VASP differed by 0.01 eV per atom on average in the coupling's effect on the formation energy. The coupling's change in the states at the Fermi level is from a coarse mesh of k-points, which in our tests left it up to 0.06 per eV per atom off.", "The hull is built from a list of measured and predicted phases of these elements, in the same method. Most of those were relaxed by a learned potential and then loosely by DFT, which in a few left the potential's cell as it was.", "The states at the Fermi level are averaged over about 0.1 eV.", "A label such as Tb1 counts that element's sites, in the structure's order.", "The formation energy is relative to hcp Tb (taken without spin, though weak 5d moments would lower that metal by about 20 meV per atom in r²SCAN with 4f frozen), fcc Pt and diamond Ge.", "Tb is calculated as trivalent, with its 4f electrons held in the core, so their moment and levels are left out. Its PAW file is pslibrary's, regenerated with an added f projector that was set by agreement with VASP.", "Holding 4f in the core leaves false steps in formation energy from one lanthanide to the next. The energy above the hull mostly cancels these steps. A frozen 4f shell overstates the lanthanides' contraction.", "Its values with spin–orbit coupling are our DFT code's without it, plus the changes that VASP finds in r²SCAN, since our DFT code can't add it with our PAW files that hold 4f electrons in the core."], "structure": {"cell": {"a": 4.328, "b": 8.7, "c": 16.42}, "sites": [["Tb", "4g", 0, 0.2382, 0], ["Tb", "4i", 0, 0, 0.2011], ["Pt", "8l", 0, 0.2474, 0.3517], ["Ge", "4i", 0, 0, 0.4274], ["Ge", "4j", 0.5, 0, 0.0739], ["Ge", "8l", 0, 0.3496, 0.201]], "relaxed_in": "r²SCAN", "before_relaxation": {"source": "a measured one from the Crystallography Open Database", "space_group": "Immm", "cell": {"a": 4.324, "b": 8.697, "c": 16.287}, "sites": [["Tb", "4g", 0, 0.238, 0], ["Tb", "4i", 0, 0, 0.202], ["Pt", "8l", 0, 0.248, 0.352], ["Ge", "4i", 0, 0, 0.425], ["Ge", "4j", 0.5, 0, 0.073], ["Ge", "8l", 0, 0.352, 0.2]]}}, "values": {"formation_energy_eV_per_atom": -0.955, "energy_above_hull_meV_per_atom": 0, "band_gap_eV": 0.0, "states_at_fermi_level_per_eV_per_atom": 0.27, "unenhanced_sommerfeld_coefficient_mJ_per_K2_per_mol_of_atoms": 0.63, "density_g_per_cm3": 10.73, "volume_Å3_per_atom": 19.32, "magnetic_order_without_4f_moments": "none", "formation_energy_with_spin_orbit_eV_per_atom": -0.936, "band_gap_with_spin_orbit_eV": 0.0, "states_at_fermi_level_with_spin_orbit_per_eV_per_atom": 0.27, "dimensions_of_bonding": 3, "is_polar": false, "nearest_neighbours_Å": {"Ge–Ge": 2.39, "Pt–Ge": 2.48, "Tb–Ge": 3.0}, "neighbours": {"Tb1": "10 Ge (4 at 3.23, 4 at 3.36 and 2 at 3.44 Å) and 4 Pt at 3.26 Å", "Tb2": "8 Ge (4 at 3.00, 2 at 3.01 and 2 at 3.04 Å) and 6 Pt (4 at 3.20 and 2 at 3.28 Å)", "Pt": "5 Ge at 2.48 to 2.63 Å and 5 Tb (2 at 3.20, 2 at 3.26 and 1 at 3.28 Å)", "Ge1": "1 Ge at 2.39 Å, 2 Pt at 2.49 Å and 4 Tb at 3.36 Å [4 more Ge at 3.29 Å]", "Ge2": "1 Ge at 2.43 Å, 2 Pt at 2.51 Å and 6 Tb (2 at 3.01 and 4 at 3.23 Å)", "Ge3": "3 Pt (2 at 2.48 and 1 at 2.63 Å), 1 Ge at 2.62 Å and 4 Tb (2 at 3.00, 1 at 3.04 and 1 at 3.44 Å) [4 more Ge at 3.20 to 3.29 Å]"}, "shortest_distances_of_other_pairs_Å": {"Tb–Tb": 3.9, "Pt–Pt": 3.98}, "lowest_mixture_of_other_formulas": [{"formula": "TbPtGe", "space_group": "Pmmn", "share_of_atoms": 0.75, "formation_energy_eV_per_atom": -1.25, "structure_is_by_analogy": true}, {"formula": "Ge", "share_of_atoms": 0.25}], "energy_above_that_mixture_meV_per_atom": -17}, "measured": ["Measured at an unlisted temperature: a = 4.324 Å, b = 8.697 Å and c = 16.287 Å (Papathanassiou et al., Journal of Alloys and Compounds 343, 26, 2002; COD 1532020). The relaxed volume is 0.9% larger. In the measured cell, the relaxed fractional coordinates put every atom within 0.04 Å of its measured place.", "The measured magnetic order is antiferromagnetic, in a modulated pattern, by neutron diffraction, at low temperature (Penc et al., Journal of Physics: Condensed Matter, 2001). The calculation holds the 4f electrons of Tb in the core, and so leaves out their moments.", "The measured ordered moment of its Tb atoms is 9 ± 0.2 μB, the larger of two sites' moments, in a sine-wave modulation, at 1.5 K, by neutron diffraction, on a powder (Kolenda et al., Acta Physica Polonica B, 2001). The calculation holds the 4f electrons of Tb in the core, and so leaves out their moments.", "The measured Néel temperature is 24.2 K, where only one of two Tb sublattices orders, by magnetic and neutron diffraction measurements (Penc et al., Journal of Physics: Condensed Matter, 2001). The calculation holds the 4f electrons of Tb in the core, and so leaves out their moments.", "A real order can be non-collinear, or repeat over a longer distance than any of the few arrangements that are calculated.", "Measured: volume 19.27 Å³/atom (diffraction)."], "notes_on_the_results": {"notes": ["The TbPtGe in the mixture lies 9 meV per atom below a measured form, which is in space group Pnma (COD 1521736).", "Learned potentials relaxed some other structures of this formula and put them higher, and DFT didn't calculate them. The nearest is in space group Cmcm, and is estimated to lie about 60 meV per atom higher.", "The relaxed crystal is itself among the listed phases, one from the Materials Project, and the Materials Project or the COD lists a sample in its space group.", "No lower state came from starting with parallel spins.", "Its electrons could fill whole bands, but these overlap the next by at least 1.57 eV."]}, "run_times": {"relaxation_and_ground_state": ["Our DFT code, r²SCAN single point, 2 runs (16 atoms): 14 s (135 k-points, light settings) and 18 s (40 k-points, spin-polarised) on 4 vCPUs (AMD EPYC).", "Our DFT code, r²SCAN single point, 3 runs (16 atoms): from 13 s to 15 s (both of those: 135 k-points, spin-polarised, light settings) on 16 vCPUs (AMD EPYC), summing to 42 s.", "Our DFT code, r²SCAN relaxation, 2 runs (16 atoms, 5 steps): 16 s (135 k-points) and 30 s (288 k-points) on 16 vCPUs (AMD EPYC).", "Our DFT code, r²SCAN single point with band energies (16 atoms, 135 k-points, bands at 123 k-points): 19 s on 16 vCPUs (AMD EPYC)."]}}